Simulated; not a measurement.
{"formula": "RbGaPH", "space_group": "P3m1", "property": "band gap under pressure", "method": {"name": "r²SCAN, from cells of slightly less and more volume with the shape and atoms relaxed, at 0 K", "program": "dft", "known_error": "In our tests of r²SCAN on nine mostly stiff crystals without moments, the gap's dE/d ln V was on average 1.0 eV from the measured one and its dE/dP 7 meV per GPa, though a soft crystal's error per GPa can be many times that."}, "notes": ["The remaining notes are on the crystal's structure and ground state.", "The gap in r²SCAN is typically 20 to 30% too narrow, by our tests."], "values": {"gap_slope_with_pressure_meV_per_GPa": 95.2, "gap_slope_with_log_volume_eV": -3.57, "least_direct_gap_slope_with_log_volume_eV": -3.57, "hydrostatic_bulk_modulus_GPa": 37.5}, "structure": {"cell": {"a": 3.96, "c": 6.282}, "sites": [["Rb", "1a", 0, 0, 0], ["Ga", "1b", "1/3", "2/3", 0.4766], ["P", "1c", "2/3", "1/3", 0.5947], ["H", "1b", "1/3", "2/3", 0.2175]], "relaxed_in": "r²SCAN", "starting_structure": "a calculated one, made by putting other elements into a structure from the Materials Project or the Crystallography Open Database and relaxing it with the learned potential PET-OMat"}, "ground_state": {"method": "r²SCAN", "program": "dft", "energy_above_hull_meV_per_atom": 0, "band_gap_eV": 2.09, "magnetic_order": "none"}, "notes_on_the_results": {"notes": ["With 2% less and more volume (steps of 0.02 in ln V), and the shape and atoms relaxed, the pressure changes by +0.78 and −0.72 GPa, which is a bulk modulus of 37.5 GPa. Each 1% of volume changes a by 0.20% and c by 0.59%.", "The r²SCAN gap changes by +71 meV when squeezed and by −71 meV when stretched, so dE/d ln V is −3.57 eV and dE/dP is 95.2 meV per GPa.", "The gap stays direct, so the least direct gap has nearly the same slope."]}, "run_times": {"this_property": ["r²SCAN relaxation in a fixed cell, 5 runs (4 atoms, 450 k-points): from 11 s (1 step) to 26 s (5 steps) on 4 vCPUs (Intel Xeon), summing to 77 s.", "r²SCAN single point with band energies, 3 runs (4 atoms, 144 k-points): from 6 s (bands at 38 k-points) to 7 s (bands at 51 k-points) on 4 vCPUs (Intel Xeon), summing to 20 s.", "Together these used 6.5 vCPU-minutes."]}}